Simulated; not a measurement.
{"formula": "Ti8C5", "space_group": "R-3m", "property": "vacancy", "of": {"defect": "Ti vacancy", "site": ["Ti", "6c", 0, 0, 0.2442], "charge": 0}, "method": {"name": "r²SCAN supercell, relaxed in a fixed cell", "program": "dft", "known_error": "In 25 pure metals the vacancy's energy was 0.3 eV from the measured one on average and up to 1.1 eV off; no alloy or metallic compound was checked, and of magnetic compounds only two oxides, whose O vacancies were 0.3 and 0.9 eV too high."}, "notes": ["It is in a supercell of 78 atoms that repeats every 10.5 Å.", "An element's sites are numbered in the order in which the structure lists them."], "caution": "Some of these results are doubtful; see the notes after them.", "structure": {"cell": {"a": 6.121, "c": 14.852}, "sites": [["Ti", "6c", 0, 0, 0.2442], ["Ti", "18h", 0.162, 0.838, 0.0877], ["C", "3a", 0, 0, 0], ["C", "3b", 0, 0, 0.5], ["C", "9d", 0.5, 0, 0.5]], "relaxed_in": "r²SCAN", "starting_structure": "a calculated one from the Materials Project"}, "values": {"formation_energy_with_its_atom_put_in_its_element_eV": 4.46, "the_same_with_no_atom_moved_eV": 4.77, "element_as": "ω-Ti (space group P6/mmm, lower in r²SCAN than its usual form)", "change_of_net_moment_muB": 0.0}, "ground_state": {"method": "r²SCAN", "program": "dft", "energy_above_hull_meV_per_atom": 21, "magnetic_order": "none"}, "notes_on_the_results": {"notes": ["Of the sites that DFT relaxed, the cheapest is Ti1.", "Relaxing moves the nearest atoms: 3 C by 0.11 Å outwards on average.", "A learned potential (PET-OMat) gave DFT its first guess, and found no other low minimum by pushing the atoms around this vacancy. A further site was relaxed only with that potential, which puts Ti2 higher, though it can misrank them.", "The crystal lies above a mixture that has elemental Ti, so Ti's chemical potential in it may be above the element's, which would raise the energy by as much.", "The remaining notes are on the crystal's structure and ground state.", "Learned potentials relaxed some other structures of this formula and put them higher, and DFT didn't calculate them, so one may still be lower."]}, "run_times": {"this_property": ["The learned potential PET-OMat, relaxations of a supercell with a vacancy (77 atoms, 2 defect positions): 45 s on 16 vCPUs (AMD EPYC).", "r²SCAN relaxation in a fixed cell, 2 runs (3×3×3 k-mesh): 68 s (77 atoms, 4 steps) and 1.7 min (78 atoms, 5 steps) on 16 vCPUs (AMD EPYC).", "r²SCAN single point, 5 runs: from 22 s (13 atoms, 1,080 k-points) to 5.0 min (77 atoms, 180 k-points) on 16 vCPUs (AMD EPYC), summing to 10 min.", "r²SCAN single point (13 atoms, 162 k-points): 11 s on 4 vCPUs (AMD EPYC).", "Together these used 3.6 vCPU-hours.", "Its runs, timed or not, include those on the perfect crystal, but not any shared ones behind its element's energy."]}}